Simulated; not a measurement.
{"formula": "Nb3Mn2Ru", "space_group": "P4/mmm", "property": "relaxed structure and formation energy", "method": {"name": "r²SCAN", "program": "dft", "known_error": "On alloys and other crystals with few anions or none in our tests, it missed measured formation enthalpies by 0.05 eV per atom and volumes by 1.5% on average. Its competing phases and elements may have used any of our builds. Put on one zero, their energies agreed within 0.13 meV per atom in nine of ten, but about one magnetic run in fifty ended in another state."}, "notes": ["A learned potential took the relaxation's first steps, and DFT finished it. No distortion of lower symmetry was looked for, except any that an order of spins or orbitals brings, so the crystal may be unstable against one.", "The hull is built from a list of measured and predicted phases of these elements, in the same method. Most of those were relaxed by a learned potential and then loosely by DFT, which in a few left the potential's cell as it was.", "In our tests the cohesive energies of 22 transition metals missed by 0.4 eV per atom on average, and a compound carries its elements' errors in proportion.", "The states at the Fermi level are averaged over about 0.1 eV.", "A label such as Nb1 counts that element's sites, in the structure's order.", "The formation energy is relative to bcc Nb, antiferromagnetic δ-Mn (lower in r²SCAN than its usual form) and hcp Ru.", "Our list of phases has no other structure of this formula, so none was compared."], "structure": {"cell": {"a": 3.084, "c": 9.292}, "sites": [["Nb", "1a", 0, 0, 0], ["Nb", "2g", 0, 0, 0.3233], ["Mn", "2h", 0.5, 0.5, 0.1657], ["Ru", "1d", 0.5, 0.5, 0.5]], "relaxed_in": "r²SCAN", "before_relaxation": {"source": "a calculated one from the Alexandria database", "space_group": "P4/mmm", "cell": {"a": 3.091, "c": 9.425}, "sites": [["Nb", "1a", 0, 0, 0], ["Nb", "2g", 0, 0, 0.3221], ["Mn", "2h", 0.5, 0.5, 0.1642], ["Ru", "1d", 0.5, 0.5, 0.5]]}}, "values": {"formation_energy_eV_per_atom": -0.08, "energy_above_hull_meV_per_atom": 85, "cohesive_energy_eV_per_atom": 5.42, "band_gap_eV": 0.0, "states_at_fermi_level_per_eV_per_atom": 0.47, "unenhanced_sommerfeld_coefficient_mJ_per_K2_per_mol_of_atoms": 1.11, "density_g_per_cm3": 9.2, "volume_Å3_per_atom": 14.73, "magnetic_order": "none", "dimensions_of_bonding": 3, "is_polar": false, "nearest_neighbours_Å": {"Nb–Mn": 2.63, "Nb–Ru": 2.73}, "neighbours": {"Nb1": "8 Mn at 2.67 Å and 6 Nb (2 at 3.00 and 4 at 3.08 Å)", "Nb2": "4 Mn at 2.63 Å, 4 Ru at 2.73 Å and 6 Nb (1 at 3.00, 4 at 3.08 and 1 at 3.28 Å)", "Mn": "8 Nb (4 at 2.63 and 4 at 2.67 Å), 5 Mn at 3.08 Å and 1 Ru at 3.11 Å", "Ru": "8 Nb at 2.73 Å, 4 Ru at 3.08 Å and 2 Mn at 3.11 Å"}, "lowest_mixture_of_other_formulas": [{"formula": "Nb3Ru", "space_group": "P4/mmm", "share_of_atoms": 0.4, "formation_energy_eV_per_atom": -0.247, "structure_is_from": "OQMD"}, {"formula": "Nb2Mn3Ru", "space_group": "P6_3/mmc", "share_of_atoms": 0.4, "formation_energy_eV_per_atom": -0.147, "structure_is_from": "OQMD"}, {"formula": "NbMn2", "space_group": "Ama2", "share_of_atoms": 0.2, "formation_energy_eV_per_atom": -0.037}], "energy_above_that_mixture_meV_per_atom": 85}, "notes_on_the_results": {"notes": ["This is the lowest state found from 15 collinear starts. With the two compared states relaxed and with the full k-points, the best magnetic state is ferrimagnetic, with moments of up to 2.5 μB, and lies 79 meV per Mn higher."]}, "run_times": {"relaxation_and_ground_state": ["The learned potential PET-OMat, first guess at the structure, which DFT may not use (6 atoms): 7 s on 4 vCPUs (Intel Xeon).", "r²SCAN single point, 21 runs: from 7 s (6 atoms, 384 k-points, light settings) to 38 s (12 atoms, 200 k-points, spin-polarised, light settings) on 4 vCPUs (AMD EPYC), summing to 7.1 min.", "r²SCAN relaxation (6 atoms, 432 k-points, 5 steps): 12 s on 4 vCPUs (AMD EPYC).", "r²SCAN relaxation, 3 runs (6 atoms): from 7 s (972 k-points, 3 steps) to 13 s (968 k-points, spin-polarised, 4 steps) on 16 vCPUs (AMD EPYC), summing to 29 s.", "r²SCAN single point, 3 runs (6 atoms, spin-polarised, light settings): from 21 s (324 k-points) to 30 s (400 k-points) on 4 vCPUs (AMD EPYC), summing to 75 s.", "r²SCAN single point with band energies (6 atoms, 486 k-points, bands at 234 k-points): 18 s on 4 vCPUs (AMD EPYC).", "Together these used 44 vCPU-minutes."]}}